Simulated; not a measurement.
{"formula": "AsOCl", "space_group": "C2", "property": "relaxed structure and formation energy", "method": {"name": "r²SCAN+rVV10", "program": "dft", "known_error": "On crystals of molecules or chains in our tests, it missed measured formation enthalpies by 0.07 eV per atom and volumes by 3% on average. Its competing phases and elements may have used any of our builds. Put on one zero, their energies agreed within 0.13 meV per atom in nine of ten, but about one magnetic run in fifty ended in another state."}, "notes": ["The hull is built from a list of measured and predicted phases of these elements, in the same method. Most of those were relaxed by a learned potential and then loosely by DFT, which in a few left the potential's cell as it was.", "The formation energy is relative to grey As, O₂ molecules and Cl₂ molecules.", "The gap in r²SCAN+rVV10 is typically 20 to 30% too narrow, by our tests."], "values": {"formation_energy_eV_per_atom": -1.133, "energy_above_hull_meV_per_atom": 0, "cohesive_energy_eV_per_atom": 3.54, "band_gap_eV": 3.63, "gap_is_direct": true, "least_direct_gap_eV": 3.63, "density_g_per_cm3": 3.27, "volume_Å3_per_atom": 21.42, "magnetic_order": "none", "dimensions_of_bonding": 1, "is_polar": true, "nearest_neighbours_Å": {"As–O": 1.78, "As–Cl": 2.24}, "neighbours": {"As": "2 O at 1.78 and 1.80 Å (90° apart) and 1 Cl at 2.24 Å [AsO₂Cl trigonal pyramid]", "O": "2 As at 1.78 and 1.80 Å (125° apart)", "Cl": "1 As at 2.24 Å"}, "lowest_mixture_of_other_formulas": [{"formula": "As2O3", "space_group": "P2_1/c", "share_of_atoms": 0.556, "formation_energy_eV_per_atom": -1.299, "structure_is_from": "the Materials Project"}, {"formula": "AsCl3", "space_group": "P2_12_12_1", "share_of_atoms": 0.444, "formation_energy_eV_per_atom": -0.905, "structure_is_from": "the Materials Project"}], "energy_above_that_mixture_meV_per_atom": -9}, "structure": {"cell": {"a": 10.15, "b": 4.467, "c": 5.886, "beta": 105.63}, "sites": [["As", "4c", 0.2011, 0, 0.3044], ["O", "4c", 0.231, 0.3796, 0.3951], ["Cl", "4c", 0.108, 0.4411, 0.814]], "relaxed_in": "r²SCAN+rVV10", "before_relaxation": {"source": "a calculated one from the Alexandria database", "space_group": "P1", "cell": {"a": 4.607, "b": 5.744, "c": 6.304, "alpha": 78.6, "beta": 88.7, "gamma": 69.8}, "sites": [["As", "1a", 0, 0, 0], ["As", "1a", 0.4423, 0.1599, 0.6389], ["O", "1a", 0.365, 0.0332, 0.916], ["O", "1a", 0.8326, 0.1225, 0.7222], ["Cl", "1a", 0.5566, 0.8053, 0.5045], ["Cl", "1a", 0.8044, 0.3585, 0.1295]]}}, "notes_on_the_results": {"notes": ["DFT reaches this structure both by itself and after a learned potential has taken the relaxation's first steps. No distortion of lower symmetry was looked for, except any that an order of spins or orbitals brings, so the crystal may be unstable against one.", "The crystal's relaxation began in space group P1 with 6 atoms in the primitive cell, and ended within 0.03 Å of the higher symmetry of space group C2.", "Through its 2 O and 1 Cl, As shares corners with 2 As (As–O–As 125°).", "The strongest bonds, judged by their lengths, form chains, and the shortest contact between those is O–Cl at 3.32 Å.", "No other structure of this formula was found to lie lower.", "No moments survive from a start with parallel spins.", "The band gap is direct, at the zone-boundary point k = (1, 0, −0.5). The conduction bands are as low at a point near k = (0.86, 0, −0.6), to within 0.01 eV. Here k is in the reciprocal axes of the conventional cell."]}, "run_times": {"relaxation_and_ground_state": ["The learned potential PET-MAD, first guess at the structure, which DFT may not use (6 atoms): 10 s on 4 vCPUs (AMD EPYC).", "r²SCAN+rVV10 single point, 2 runs (6 atoms, spin-polarised): 24 s (60 k-points) and 31 s (72 k-points) on 4 vCPUs (Intel Xeon).", "r²SCAN+rVV10 relaxation, 3 runs (6 atoms): from 6 s (72 k-points, 2 steps) to 15 s (72 k-points, 9 steps) on 16 vCPUs (Intel Xeon), summing to 35 s.", "r²SCAN+rVV10 relaxation, 2 runs (6 atoms): 15 s (60 k-points, 4 steps) and 20 s (48 k-points, 7 steps) on 4 vCPUs (Intel Xeon).", "r²SCAN+rVV10 single point with band energies (6 atoms, 72 k-points, bands at 251 k-points): 10 s on 16 vCPUs (Intel Xeon).", "r²SCAN+rVV10 single point with band energies, 2 runs (6 atoms, 72 k-points): 9 s (bands at 7 k-points) and 10 s (bands at 15 k-points) on 4 vCPUs (Intel Xeon).", "Together these used 20 vCPU-minutes."]}}